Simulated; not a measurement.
{"material": "amorphous SiO₂/largely crystalline HfO₂ with an oxide layer of 50% Sc and 50% Tc", "family": "dipole layers between amorphous silica and largely crystalline hafnia", "design": {"dopant": "Sc", "codopant": "Tc", "share": 50}, "added_cations_1e14_per_cm2": {"Sc": 3.63, "Tc": 3.63}, "method": "Learned potentials made this structure. NEP89 quenched the two films, and PET-MAD relaxed them, and then, with every mass set to 25 u, melted the middle of the stack at 5000 K, held it at 3200 K for 4.5 ps, cooled it to 1400 K in 9 ps and then to 100 K, and relaxed it. r²SCAN at 500 eV (PAW, Γ point, dipole correction) then relaxed it for up to 12 steps, towards 0.12 eV/Å. Atoms tagged 0 stayed where the potentials put them, and those tagged 2 moved as one body. The undoped stacks' and crystalline oxides' values were calculated beforehand in the DFT code, with the same PAW files. A threshold shift is the vacuum step of a blank, which is the same stack with a layer of HfO₂, less this stack's. In trials with Tc alone, no chain of bonds joined the silica to the hafnia in 8 of 11 cells. The shift of such a cell is that of two separate faces with the oxide between them, and not of a bonded gate stack.", "check_against_measurements": "This method missed its check: for six elements, differences between mean shifts were 0.32 V off, where 0.25 was allowed and predicting no change gives 0.44. That supports a large change's direction, and not its size. The other quantities are unchecked. Measured with Sc alone, in other stacks: −0.05 V for a whole film of its oxide, with fixed charge taken out (Adachi et al., ECS Transactions 11(4), 157, 2007). No measured shift was compared for Tc.", "limits": "There is no silicon channel, gate metal or fixed charge, and the layer was put at the interface by hand. The potentials have no explicit long-range electrostatics. PET-MAD's energies favour large dipoles more than r²SCAN's do, so it probably exaggerates differences between layers. The slab's free faces can set its gap. The melt's height is fixed by an assumed volume for each oxide, which the added thickness mostly repeats.", "note": "This is one small glass. Its step scatters from glass to glass by 0.6 to 1.2 V, depending on the layer, so only the mean of many is a prediction. A state's shares are as the DFT code divides it among the atoms, and another division would give other shares.", "zero_of_the_shifts": "The blank only adds HfO₂ to HfO₂, which should shift nothing, yet its vacuum step lies 0.26 ± 0.05 V from that of the stack with no layer, for an unknown cause. So the zero of these shifts is unsure by about that much, and those from the blank were mostly more negative than the measured ones. This layer's mean shift is negative from the blank and positive from the stack with no layer, so the calculation doesn't show which way it moves a threshold.", "threshold_shift_of_all_cells_V": {"mean": -0.241, "standard_error": 0.084, "cells": 105, "mean_from_the_stack_with_no_layer": 0.039}, "r2SCAN": {"vacuum_step_hafnia_less_silica_eV": -0.788, "slab_gap_eV": 0.504, "highest_filled_state_shares": {"O": 0.95, "Si": 0.0, "Hf": 0.05, "Tc": 0.0, "Sc": 0.0}, "lowest_empty_state_shares": {"O": 0.49, "Si": 0.01, "Hf": 0.01, "Tc": 0.49, "Sc": 0.0}, "threshold_shift_V": -0.673, "largest_force_left_eV_per_angstrom": 0.36, "dopants": {"Sc": {"effective_coordination_number": 4.59, "oxygen_bond_angstrom": 2.05, "share_of_its_oxygens_on_Si": 0.29, "share_of_its_oxygens_on_Hf": 0.53}, "Tc": {"effective_coordination_number": 3.91, "oxygen_bond_angstrom": 1.724, "share_of_its_oxygens_on_Si": 0.12, "share_of_its_oxygens_on_Hf": 0.25}}, "Si_O_Si_bridges": 45, "oxygens_on_one_Si": 6, "O_O_bonds": 0}, "structure_from_the_learned_potentials": {"cell_angstrom": [10.5, 10.5, 31.0], "elements": "O Si O O O O O O O O O O O Si Si Si O O Si Si O O O O Si Si O Si Si O Si O Si O O O O Si O Si Si O O O Si O O O O O Si O O O O O O O Si O Si O Si O O Si Si Si Si O O O Hf O O Hf Hf O O O O O O O O O O O O Hf O O O Hf O Hf O O O O O O Hf O Hf O O Hf Hf Hf O O Hf O O O Hf Hf O O O O Hf O Hf Hf O Hf O Hf O Hf O O Hf Hf O O O Hf O O O Hf O O O Tc O O Tc O O Sc O Tc O O O Tc O O O O Sc Sc O O O Sc O O", "tags": "0110011100010000110011011111000110010011100000101001011000011110001100111112112222211121222111121121222111221121222211221121212211222112221112121111111111111111111111111111", "positions_angstrom": [[9.02, 7.674, 6.312], [7.957, 8.047, 12.512], [2.64, 4.646, 10.049], [6.569, 7.898, 8.922], [5.704, 0.952, 7.964], [0.3, 6.22, 13.436], [7.315, 6.53, 12.598], [2.492, 1.905, 9.79], [7.184, 9.766, 6.375], [5.627, 4.313, 5.746], [6.888, 3.154, 7.631], [1.426, 3.236, 11.99], [9.786, 10.264, 6.272], [10.114, 6.482, 6.65], [3.222, 9.884, 6.593], [6.782, 3.162, 6.003], [0.503, 8.857, 12.538], [4.813, 6.764, 12.83], [4.653, 4.762, 7.012], [9.652, 3.538, 6.287], [5.658, 5.966, 10.578], [3.36, 7.191, 10.778], [3.261, 10.345, 8.145], [5.832, 2.771, 10.007], [5.958, 5.782, 12.145], [2.247, 6.297, 10.041], [1.949, 9.925, 10.497], [0.114, 7.785, 13.754], [9.175, 4.836, 8.909], [6.327, 1.685, 5.512], [5.993, 0.391, 6.44], [7.064, 10.23, 10.246], [1.794, 9.678, 12.112], [0.166, 2.249, 6.145], [3.303, 5.57, 6.588], [10.428, 2.256, 13.926], [5.41, 5.811, 7.978], [2.508, 6.942, 7.005], [3.011, 8.846, 12.803], [5.484, 2.772, 11.586], [7.721, 8.869, 9.616], [2.224, 7.022, 8.597], [3.272, 8.268, 6.512], [9.987, 6.098, 8.242], [8.67, 9.215, 6.803], [1.891, 0.118, 5.971], [8.407, 8.137, 10.919], [4.352, 3.371, 7.849], [5.917, 1.268, 12.108], [10.084, 5.055, 5.84], [0.534, 0.724, 6.675], [9.641, 4.307, 10.34], [1.067, 7.062, 6.293], [1.753, 0.693, 12.747], [6.03, 4.132, 12.366], [8.748, 9.251, 8.424], [8.274, 3.358, 5.431], [9.363, 3.619, 7.87], [5.638, 2.512, 8.437], [3.88, 2.918, 11.733], [6.222, 10.211, 11.642], [4.991, 9.184, 11.348], [2.627, 3.192, 10.751], [4.597, 10.316, 5.872], [0.81, 0.624, 8.304], [6.348, 6.304, 9.178], [1.4, 2.148, 13.246], [4.084, 7.967, 11.966], [2.168, 0.381, 9.194], [7.698, 5.417, 9.173], [7.046, 9.383, 12.776], [0.876, 6.383, 10.807], [2.773, 5.284, 18.298], [6.447, 10.187, 16.018], [7.391, 3.598, 21.834], [1.996, 0.855, 25.136], [1.914, 5.208, 21.499], [3.658, 0.992, 21.698], [3.745, 7.254, 25.568], [3.744, 10.061, 25.509], [7.243, 10.063, 25.516], [7.246, 2.004, 25.567], [3.745, 4.812, 25.514], [0.824, 8.145, 15.145], [7.244, 0.926, 21.611], [5.374, 9.133, 19.947], [8.985, 4.858, 23.56], [4.636, 5.312, 17.112], [8.994, 7.579, 23.753], [8.994, 0.857, 25.139], [5.494, 10.106, 23.555], [0.152, 6.243, 21.584], [0.255, 3.72, 21.918], [5.42, 10.429, 21.463], [0.25, 9.004, 21.913], [1.995, 6.106, 25.141], [5.402, 1.662, 20.026], [0.494, 2.128, 16.676], [8.984, 10.107, 23.555], [1.949, 1.343, 19.827], [7.243, 4.814, 25.522], [5.494, 4.858, 23.559], [5.496, 0.856, 25.14], [3.759, 3.719, 21.866], [7.33, 2.296, 20.145], [3.774, 6.285, 21.58], [3.745, 2.002, 25.566], [0.246, 3.442, 24.041], [1.957, 10.31, 21.424], [3.588, 2.488, 20.274], [1.993, 4.854, 23.558], [0.3, 1.022, 21.759], [3.747, 8.692, 24.038], [1.996, 2.327, 23.749], [5.495, 7.579, 23.755], [1.992, 10.102, 23.553], [5.477, 5.174, 21.291], [0.305, 2.495, 20.321], [0.243, 10.061, 25.506], [0.246, 7.254, 25.566], [7.772, 2.315, 15.041], [9.139, 1.415, 19.972], [0.246, 8.691, 24.036], [4.398, 4.268, 19.338], [7.245, 3.447, 24.043], [9.061, 10.377, 21.479], [7.246, 7.255, 25.569], [3.746, 3.443, 24.04], [2.019, 6.408, 19.865], [7.185, 7.836, 20.182], [0.247, 2.002, 25.565], [8.994, 6.108, 25.144], [5.497, 2.329, 23.755], [5.497, 6.601, 19.716], [8.921, 5.134, 21.354], [5.496, 6.107, 25.144], [8.995, 2.331, 23.752], [0.244, 4.812, 25.512], [3.702, 8.963, 21.883], [3.71, 7.808, 20.098], [7.164, 6.254, 21.661], [1.995, 7.576, 23.751], [1.914, 3.894, 19.863], [7.245, 8.696, 24.041], [7.397, 5.58, 17.511], [2.612, 0.44, 16.505], [10.364, 7.463, 18.115], [7.501, 10.017, 17.318], [7.224, 0.867, 18.393], [9.505, 4.031, 19.59], [9.085, 3.284, 14.71], [7.164, 8.951, 21.901], [8.951, 9.053, 20.027], [9.596, 5.595, 18.089], [2.375, 2.542, 14.519], [6.001, 4.652, 17.975], [1.977, 8.99, 19.904], [3.003, 3.073, 17.352], [9.346, 4.311, 16.059], [2.131, 2.027, 16.288], [7.211, 8.454, 18.07], [9.083, 10.085, 16.732], [8.722, 4.264, 13.375], [1.118, 5.429, 17.241], [0.141, 7.817, 20.156], [1.365, 7.546, 16.91], [9.0, 8.071, 13.72], [6.222, 3.148, 17.276], [8.773, 6.476, 19.778], [0.027, 5.058, 11.887], [3.141, 7.258, 17.916], [6.723, 4.268, 19.67]]}, "structure_after_r2SCAN": {"cell_angstrom": [10.5, 10.5, 31.0], "elements": "O Si O O O O O O O O O O O Si Si Si O O Si Si O O O O Si Si O Si Si O Si O Si O O O O Si O Si Si O O O Si O O O O O Si O O O O O O O Si O Si O Si O O Si Si Si Si O O O Hf O O Hf Hf O O O O O O O O O O O O Hf O O O Hf O Hf O O O O O O Hf O Hf O O Hf Hf Hf O O Hf O O O Hf Hf O O O O Hf O Hf Hf O Hf O Hf O Hf O O Hf Hf O O O Hf O O O Hf O O O Tc O O Tc O O Sc O Tc O O O Tc O O O O Sc Sc O O O Sc O O", "tags": "0110011100010000110011011111000110010011100000101001011000011110001100111112112222211121222111121121222111221121222211221121212211222112221112121111111111111111111111111111", "positions_angstrom": [[9.02, 7.674, 6.312], [7.938, 8.037, 12.504], [2.442, 4.651, 10.188], [6.569, 7.898, 8.922], [5.704, 0.952, 7.964], [0.36, 6.282, 13.386], [7.269, 6.536, 12.624], [2.468, 1.897, 9.819], [7.184, 9.766, 6.375], [5.627, 4.313, 5.746], [6.888, 3.154, 7.631], [1.354, 3.139, 12.047], [9.786, 10.264, 6.272], [10.114, 6.482, 6.65], [3.222, 9.884, 6.593], [6.782, 3.162, 6.003], [0.411, 8.867, 12.339], [4.764, 6.714, 12.842], [4.653, 4.762, 7.012], [9.652, 3.538, 6.287], [5.663, 5.969, 10.581], [3.368, 7.142, 10.77], [3.261, 10.345, 8.145], [5.801, 2.771, 10.009], [5.93, 5.77, 12.152], [2.188, 6.341, 10.049], [1.99, 9.896, 10.458], [0.116, 7.853, 13.622], [9.175, 4.836, 8.909], [6.327, 1.685, 5.512], [5.993, 0.391, 6.44], [7.035, 10.218, 10.245], [1.768, 9.629, 12.048], [0.166, 2.249, 6.145], [3.303, 5.57, 6.588], [10.189, 1.939, 13.765], [5.41, 5.811, 7.978], [2.508, 6.942, 7.005], [2.941, 8.773, 12.77], [5.445, 2.762, 11.585], [7.713, 8.868, 9.612], [2.224, 7.022, 8.597], [3.272, 8.268, 6.512], [9.987, 6.098, 8.242], [8.67, 9.215, 6.803], [1.891, 0.118, 5.971], [8.372, 8.11, 10.91], [4.352, 3.371, 7.849], [5.851, 1.245, 12.084], [10.084, 5.055, 5.84], [0.534, 0.724, 6.675], [9.706, 4.324, 10.322], [1.067, 7.062, 6.293], [1.774, 0.616, 12.736], [6.007, 4.12, 12.359], [8.748, 9.251, 8.424], [8.274, 3.358, 5.431], [9.363, 3.619, 7.87], [5.638, 2.512, 8.437], [3.844, 2.94, 11.75], [6.2, 10.191, 11.645], [4.983, 9.138, 11.388], [2.554, 3.16, 10.813], [4.597, 10.316, 5.872], [0.81, 0.624, 8.304], [6.348, 6.304, 9.178], [1.24, 2.004, 13.238], [4.06, 7.923, 11.974], [2.168, 0.381, 9.194], [7.698, 5.417, 9.173], [7.059, 9.393, 12.77], [0.803, 6.562, 10.754], [2.869, 5.549, 17.77], [6.068, 10.39, 15.603], [7.448, 3.858, 21.252], [2.054, 1.127, 24.536], [1.97, 5.466, 20.915], [3.71, 1.27, 21.108], [3.803, 7.525, 24.968], [3.803, 10.332, 24.909], [7.302, 10.334, 24.916], [7.305, 2.276, 24.967], [3.804, 5.083, 24.914], [0.92, 8.423, 14.872], [7.29, 1.202, 21.014], [5.462, 9.378, 19.346], [9.044, 5.13, 22.96], [4.689, 5.498, 16.549], [9.052, 7.851, 23.153], [9.053, 1.129, 24.539], [5.552, 10.378, 22.955], [0.213, 6.505, 21.054], [0.332, 3.973, 21.293], [5.478, 10.683, 20.875], [0.329, 9.295, 21.316], [2.054, 6.377, 24.541], [5.451, 1.897, 19.424], [0.534, 2.283, 17.042], [9.042, 10.378, 22.955], [2.038, 1.584, 19.184], [7.301, 5.085, 24.922], [5.552, 5.129, 22.96], [5.555, 1.128, 24.54], [3.82, 3.993, 21.281], [7.351, 2.56, 19.551], [3.865, 6.56, 20.942], [3.803, 2.273, 24.966], [0.304, 3.714, 23.441], [2.027, 10.565, 20.81], [3.664, 2.75, 19.697], [2.051, 5.125, 22.958], [0.38, 1.302, 21.1], [3.805, 8.963, 23.438], [2.054, 2.599, 23.149], [5.554, 7.85, 23.155], [2.051, 10.374, 22.953], [5.557, 5.431, 20.716], [0.372, 2.771, 19.66], [0.301, 10.333, 24.906], [0.304, 7.525, 24.966], [7.393, 2.402, 14.405], [9.166, 1.733, 19.382], [0.304, 8.962, 23.437], [4.517, 4.542, 18.82], [7.304, 3.719, 23.444], [9.122, 10.683, 20.889], [7.305, 7.527, 24.969], [3.804, 3.714, 23.44], [2.04, 6.678, 19.288], [7.273, 8.107, 19.607], [0.305, 2.274, 24.966], [9.052, 6.38, 24.544], [5.556, 2.601, 23.155], [5.641, 6.822, 19.046], [8.985, 5.392, 20.783], [5.554, 6.378, 24.544], [9.054, 2.602, 23.152], [0.302, 5.084, 24.912], [3.761, 9.248, 21.268], [3.809, 8.067, 19.483], [7.227, 6.537, 21.082], [2.053, 7.848, 23.151], [2.015, 4.153, 19.264], [7.303, 8.968, 23.441], [7.497, 5.901, 16.918], [2.416, 0.317, 16.455], [10.42, 7.772, 17.61], [7.382, 10.284, 16.666], [7.259, 1.07, 17.819], [9.633, 4.366, 18.99], [8.885, 3.126, 14.312], [7.203, 9.232, 21.302], [9.01, 9.338, 19.465], [9.682, 5.908, 17.556], [2.05, 2.455, 14.611], [6.104, 5.009, 17.468], [2.049, 9.242, 19.258], [3.249, 2.96, 17.095], [9.242, 3.936, 15.755], [2.056, 1.956, 16.384], [7.345, 8.72, 17.448], [8.816, 10.516, 15.78], [8.875, 4.256, 13.053], [1.228, 5.736, 16.733], [0.192, 8.064, 19.649], [1.541, 7.991, 16.64], [8.996, 8.049, 13.697], [6.37, 3.467, 16.853], [8.864, 6.765, 19.236], [0.152, 5.117, 11.819], [3.365, 7.51, 17.448], [6.873, 4.575, 19.128]]}, "run_times": ["melt and quench of 2 cells with the learned potential PET-MAD, 64 runs (172 atoms): 2,296 to 7,483 s each on 4 vCPUs (AMD EPYC, Intel Xeon).", "r²SCAN relaxation, 128 runs (172 atoms): 174 to 1,281 s each on 16 vCPUs (AMD EPYC, Intel Xeon).", "HSE06 single point, 4 runs (172 atoms): 741 to 2,002 s each on 16 vCPUs (AMD EPYC, Intel Xeon)."]}